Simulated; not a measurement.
{"material": "GaSb/Cd₀.₈₁₂₅Mg₀.₁₈₇₅S₀.₅₆₂₅Te₀.₄₃₇₅ on GaSb(110)", "family": "junctions between semiconductors of different families", "design": {"substrate": "GaSb", "face": "110", "first": "GaSb", "second": "Cd0.8125Mg0.1875S0.5625Te0.4375"}, "method": "VASP, version 6.6.1. Each layer is strained to the substrate's lattice and relaxed in r²SCAN+rVV10, an alloy as one quasirandom cell of 32 atoms. Its band edges are HSE06's, plus the shift that spin–orbit coupling gives the valence edge at Γ in r²SCAN. An alloy's conduction edge is the centre of its lowest valley, by our own unfolding of the cell's states. A cubic alloy's valence edge comes from the centre of its cell's three top levels, which our own code splits again by the standard three-band formula, with the parent crystals' calculated splitting under that strain and the cell's own strength of spin–orbit coupling. A superlattice of the two, of 24 to 128 atoms and relaxed in r²SCAN, lines them up by the electrostatic potential at its inner atoms. Our own optimiser moves the atoms, and a step whose electrons don't converge is discarded and repeated with another algorithm.", "check_against_measurements": {"summary": "Against 14 measured junctions between families, the barrier for holes missed by 0.38 eV on average and by up to 0.75. Ten have germanium or its tin alloy as one side, six of them from one laboratory, and all ten steps came out too large in size. Only two join a III–V to a II–VI, and both came out about 0.2 eV too small. The other two, with silicon and copper chloride, came out 0.6 eV too small, and silicon-rich layers were left out of these rules after that was seen. Ten were measured on (001), where the offset depends on the interface's make-up, and all were calculated on (110). Barriers for electrons missed by 0.34 on average, their changes were no better than predicting none, and the gaps weren't scored.", "properties": {"barrier for holes": {"bar": "missed, with values 0.38 eV off on average against a bar of 0.34, though its error in a change is 0.17 where predicting no change has 0.49", "least_change_taken_as_resolved": "0.65 eV"}}, "failed": {"barrier for electrons": "an error in a change of 0.34 eV, against a bar of 0.17 and 0.33 for predicting no change"}}, "no_result": "The superlattice's relaxation did not settle.", "run_times": ["r²SCAN+rVV10 relaxation of a strained layer in VASP, 2 runs (4 to 32 atoms): 118 to 3,421 s each on 16 vCPUs (AMD EPYC, Intel Xeon).", "r²SCAN and HSE06 levels of a strained layer in VASP, 2 runs (4 to 32 atoms): 167 to 2,564 s each on 16 vCPUs (AMD EPYC, Intel Xeon).", "r²SCAN levels of a strained layer, without and with spin–orbit coupling, in VASP, 2 runs (4 to 32 atoms): 142 to 1,034 s each on 16 vCPUs (AMD EPYC).", "r²SCAN relaxation of the superlattice in VASP (128 atoms): 4,700 s on 60 vCPUs (AMD EPYC)."]}